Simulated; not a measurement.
{"formula": "Ca3Ge2As4", "space_group": "P2_1/c", "property": "point defect", "of": {"defect": "As vacancy", "site": ["As", "4e", 0.0027, 0.5595, 0.7453]}, "method": {"name": "HSE06 supercell at one k-point, with the atoms held where r²SCAN left them after a search in PBEsol, and corrected for its size", "program": "VASP 6.6.1, with our DFT code for the band gap and the permittivities, and pydefect 0.10.1 for the correction"}, "notes": ["A shallow level's depth isn't the hybrid's own, since the model takes its mass and permittivity from the study in r²SCAN."], "caution": "Some of these results are doubtful; see the notes after them.", "values": {"host_band_gap_eV": 1.22, "stable_charges": [1, 0], "further_charges_may_be_stable": true, "transition_levels": [{"charges": "+1/0", "above_valence_band_eV": 1.18, "below_conduction_band_eV": 0.04, "kind": "shallow donor"}]}, "structure": {"cell": {"a": 7.311, "b": 17.932, "c": 7.271, "beta": 111.66}, "sites": [["Ca", "4e", 0.2176, 0.1833, 0.0127], ["Ca", "4e", 0.2556, 0.0583, 0.5115], ["Ca", "4e", 0.2627, 0.5616, 0.5022], ["Ge", "4e", 0.2096, 0.6271, 0.0311], ["Ge", "4e", 0.3185, 0.7409, 0.9205], ["As", "4e", 0.0027, 0.5595, 0.7453], ["As", "4e", 0.03, 0.6862, 0.2238], ["As", "4e", 0.4857, 0.1954, 0.7684], ["As", "4e", 0.4946, 0.0659, 0.2526]], "relaxed_in": "r²SCAN", "starting_structure": "a measured one from the Crystallography Open Database"}, "ground_state": {"method": "r²SCAN", "program": "our DFT code", "energy_above_hull_meV_per_atom": 0, "magnetic_order": "none"}, "notes_on_the_results": {"notes": ["Charges from +3 to −1 were calculated, in a supercell of 108 atoms whose images lie 12.1 Å apart. There, at one mean-value k-point, away from Γ, VASP relaxed nine defect structures with PBEsol, and then, with r²SCAN, the best at each charge that the defect held. A relaxation stops, often at its first step in the second functional, once it is predicted to gain under 4 meV more in the first or 8 meV in the second, and that gain is counted. One that runs out of steps may have up to 50 meV left. The size correction (after Kumagai and Oba) uses a static permittivity of 16.3 to 17.7 by axis. Of three sites it is on the one that is lowest at a charge of +1, by 0.38 and 0.48 eV in PBEsol. Its other charges were started only there, and on another site its levels may differ. Of the four sites that As has, only three were calculated.", "VASP then ran HSE06 on two of the defect's structures and on the perfect cell, with the atoms held. Those are the states that were stable in r²SCAN or might become so, and the hybrid hasn't tested any other charge. The valence-band top is the perfect cell's highest level, moved by r²SCAN's step from its k-point to the true top, and the gap of 1.2 eV is HSE06's by our DFT code.", "As the Fermi level rises through the gap, the defect's charge seems to go from +1 to 0. (+1/0) is shallow: no deeper state of its electron was found, and a hydrogen-like model with a calculated band mass of 0.76 free-electron masses binds it by roughly 0.036 eV. No negative state was found to be stable in the gap.", "Counting from the valence-band top, the study from r²SCAN's energies, in the same gap, has (+1/0) shallow, about 0.036 eV from the conduction-band bottom by a hydrogen-like model.", "At a charge of +1, its nearest Ge (at first 2.40 Å away) moves about 0.3 Å inwards.", "The study in r²SCAN has these doubts, which the hybrid hasn't tested. A separate search, for the crystal's doping limits, found this defect lower, with a formation energy at the valence-band top of 1.72 eV at a charge of −1, though perhaps on another site. So a stable charge or a level may be missing or wrong here.", "The remaining notes are on the crystal's structure and ground state.", "At its size, the gap in r²SCAN is typically 20 to 40% too narrow, by our tests, and can be under half the real one."], "on_the_method": {"known_error": "This sort of defect wasn't checked systematically, but donors' levels deeper than 0.1 eV were 0.3 eV from measured ones on average, and anion vacancies' 0.5 eV."}}, "run_times": {"this_property": ["Our DFT code, r²SCAN single point (36 atoms, 12 k-points): 30 s on 4 vCPUs (AMD EPYC).", "Our DFT code, HSE06 single point with band energies (36 atoms, 10 k-points, bands at 2 k-points): 5.3 min on 32 vCPUs (Intel Xeon).", "Our DFT code, r²SCAN single point with band energies (36 atoms, 24 k-points, bands at 4 k-points): 18 s on 16 vCPUs (AMD EPYC).", "Our DFT code, r²SCAN DFPT Γ-point phonons, permittivity and Born charges with their ground state (36 atoms, 24 k-points, 50-point k-mesh for the density and further k-points of its own for the field's response): 17 min on 16 vCPUs (Intel Xeon).", "pydefect, finite-size charge corrections, 9 runs: 2 to 4 s each on 4 vCPUs, summing to 27 s.", "Its runs, timed or not, include those on the perfect crystal, and the semilocal search for the defect's structures."]}}